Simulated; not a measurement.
{"formula": "KGaBiH", "space_group": "P3m1", "property": "spin–orbit splittings at the band edges", "method": {"name": "r²SCAN with spin–orbit coupling", "program": "dft", "known_error": "In our tests on 11 semiconductors with no atom heavier than tellurium, r²SCAN's split-off energies were typically 5% under the measured ones (in Carrier and Wei, arXiv:cond-mat/0403409), while its gaps are usually too narrow, and its spin splittings have had only one test against measurement (Sakano et al., arXiv:1205.3005)."}, "notes": ["The bands, and so the gap, were made self-consistent with spin–orbit coupling, with no atom moved.", "The remaining notes are on the crystal's structure and ground state.", "Without spin–orbit coupling, the gap in r²SCAN+rVV10 of a compound of Pb, Bi or Po can be far wider than the real one, as it is in PbTe and Bi₂Te₃.", "With spin–orbit coupling a gap in r²SCAN+rVV10 is usually too narrow, so it needn't be nearer the real one than the gap without."], "values": {"r²SCAN_gap_without_the_coupling_eV": 0.23, "r²SCAN_gap_with_the_coupling_eV": 0.0}, "structure": {"cell": {"a": 4.448, "c": 5.894}, "sites": [["K", "1a", 0, 0, 0], ["Ga", "1b", "1/3", "2/3", 0.3875], ["Bi", "1c", "2/3", "1/3", 0.5565], ["H", "1b", "1/3", "2/3", 0.1105]], "relaxed_in": "r²SCAN+rVV10", "starting_structure": "a calculated one from the Alexandria database"}, "ground_state": {"method": "r²SCAN+rVV10", "program": "dft", "energy_above_hull_meV_per_atom": 0, "magnetic_order": "none"}, "notes_on_the_results": {"notes": ["With the coupling any gap is under 0.05 eV in this functional, so there are no band edges to tell of."]}, "run_times": {"this_property": ["r²SCAN single point, 2 runs (4 atoms): 4 s (100 k-points) and 8 s (525 k-points) on 4 vCPUs.", "r²SCAN single point with band energies, 2 runs (4 atoms, 288 k-points): 5 s (bands at 3 k-points) and 8 s (bands at 132 k-points) on 4 vCPUs (AMD EPYC).", "r²SCAN+SOC single point with band energies (4 atoms, 144 k-points, with a search for the band edges over many further k-points): 8 s on 16 vCPUs (Intel Xeon).", "Together these used 3.8 vCPU-minutes."]}}